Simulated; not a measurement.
{"formula": "Ba3Bi2WO9", "space_group": "P-3c1", "property": "spin–orbit splittings at the band edges", "method": {"name": "r²SCAN with spin–orbit coupling", "program": "dft", "known_error": "In our tests on 11 semiconductors with no atom heavier than tellurium, r²SCAN's split-off energies were typically 5% under the measured ones (in Carrier and Wei, arXiv:cond-mat/0403409), while its gaps are usually too narrow, and its spin splittings have had only one test against measurement (Sakano et al., arXiv:1205.3005)."}, "notes": ["The bands, and so the gap, were made self-consistent with spin–orbit coupling, with no atom moved.", "The crystal has an inversion, which with time reversal keeps every level twofold, so no band's spins are split.", "The remaining notes are on the crystal's structure and ground state.", "With spin–orbit coupling a gap in r²SCAN is usually too narrow, so it needn't be nearer the real one than the gap without."], "values": {"r²SCAN_gap_without_the_coupling_eV": 2.17, "r²SCAN_gap_with_the_coupling_eV": 1.41, "valence_top_at": "Γ", "conduction_bottom_at": "Γ", "valence_spin_splitting_meV": 0, "valence_spin_splitting_coefficient_α_eV_Å": 0, "conduction_spin_splitting_meV": 0, "conduction_spin_splitting_coefficient_α_eV_Å": 0}, "structure": {"cell": {"a": 6.215, "c": 14.686}, "sites": [["Ba", "2a", 0, 0, 0.25], ["Ba", "4d", "1/3", "2/3", 0.0828], ["Bi", "4d", "1/3", "2/3", 0.3339], ["W", "2b", 0, 0, 0], ["O", "6f", 0.4427, 0, 0.25], ["O", "12g", 0.0646, 0.28, 0.9244]], "relaxed_in": "r²SCAN", "starting_structure": "a calculated one from the Open Quantum Materials Database"}, "ground_state": {"method": "r²SCAN", "program": "dft", "energy_above_hull_meV_per_atom": 33, "magnetic_order": "none"}, "notes_on_the_results": {"notes": ["Without the coupling, neither edge is a threefold level that lies clear of the other bands, so no split-off energy is given.", "The remaining notes are on the crystal's structure and ground state.", "Without spin–orbit coupling, a wide gap in r²SCAN of an oxide of Bi is typically within about 10% of the measured edge of absorption."]}, "run_times": {"this_property": ["r²SCAN+SOC single point with band energies (30 atoms, 36 k-points, with a search for the band edges over many further k-points): 33 s on 16 vCPUs (AMD EPYC)."]}}